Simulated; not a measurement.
{"formula": "CdGaPS", "space_group": "R3m", "property": "point defect", "of": {"defect": "Li on Cd's site"}, "method": {"name": "r²SCAN supercell at one k-point, searched from several starting structures in PBEsol, corrected for its size, and set against HSE06's band edges", "program": "VASP 6.6.1, with our DFT code for the band edges and the permittivity, and pydefect 0.10.1 for the correction", "known_error": "Twenty-four acceptors' levels were 0.26 eV from measured ones on average, and mostly too deep, and localised holes were up to 0.8 eV too deep; formation energies were 0.5 eV off for Schottky and Frenkel pairs, nearly all in halides, and a like calculation of neutral oxygen vacancies was 0.8 eV off."}, "notes": ["Charges from +1 to −1 were calculated, in a supercell of 48 atoms whose images lie 10.6 Å apart. There, at one mean-value k-point, away from Γ, VASP relaxed ten defect structures with PBEsol, and then, with r²SCAN, the best at each charge that the defect held. A relaxation stops, often at its first step in the second functional, once it is predicted to gain under 4 meV more in the first or 8 meV in the second, and that gain is counted. One that runs out of steps may have up to 50 meV left. The size correction (after Kumagai and Oba) uses a static permittivity of 10.5 to 10.6 by axis.", "Only the nearest neighbours are listed, so longer bonds may be left out.", "The remaining notes are on the crystal's structure and ground state.", "The gap in r²SCAN is typically 20 to 30% too narrow, by our tests."], "caution": "Some of these results are doubtful; see the notes after them.", "values": {"host_band_gap_eV": 2.13, "stable_charges": [0, -1], "further_charges_may_be_stable": true, "transition_levels": [{"charges": "0/-1", "above_valence_band_eV": 0.39, "below_conduction_band_eV": 1.74, "kind": "hole localised at the defect"}], "formation_energy_with_fermi_level_at_valence_band_top_eV": {"0": 1.1, "-1": 1.48}, "formation_energy_with_fermi_level_in_mid_gap_eV": 0.42, "growth_for_these_energies": {"favours_the_defect": "most", "chemical_potentials_from_elements_at_0_K_eV": {"Li": -1.77, "Cd": -0.64}, "in_equilibrium_with": ["the phases into which the crystal would decompose, in its place", "solid CdS from the Materials Project", "solid GaP from the Materials Project", "solid CdP₄ from the Materials Project", "solid Li₂S from the Materials Project", "solid LiGaS₂ from the Materials Project"]}, "unpaired_electrons": {"0": 1, "-1": 0}, "capture_of_a_carrier": {"charge_before": 0, "captures": "electron", "zero_phonon_line_eV": 1.74, "relaxation_energy_eV": 0.6, "mean_phonon_energy_meV": 27, "huang_rhys_factor": 21.8, "classical_barrier_to_nonradiative_capture_eV": 0.55, "emission_peak_if_radiative_eV": 1.15, "emission_width_at_300_K_eV": 0.43}}, "structure": {"cell": {"a": 3.949, "c": 19.997}, "sites": [["Cd", "3a", 0, 0, 0], ["Ga", "3a", 0, 0, 0.4949], ["P", "3a", 0, 0, 0.1261], ["S", "3a", 0, 0, 0.6112]], "relaxed_in": "r²SCAN", "starting_structure": "a calculated one, made by putting other elements into a structure from the Materials Project or the Crystallography Open Database and relaxing it with the learned potential PET-OMat"}, "ground_state": {"method": "r²SCAN", "program": "our DFT code", "energy_above_hull_meV_per_atom": 39, "magnetic_order": "none"}, "notes_on_the_results": {"notes": ["Aligned by the mean electrostatic potential, HSE06's valence-band top lies 0.29 eV below r²SCAN's, and its conduction-band bottom 0.17 eV above r²SCAN's, whose gap is 1.67 eV with the supercell's settings. Unless it is said below, a deep level stays put while those edges move, so its depth changes by that edge's shift.", "At the level (0/−1) the hole is localised on a single P (one with 3 Ga and 1 Li neighbours). Its energy is taken from the orbital that it empties, in the distorted cell with that orbital filled, since r²SCAN would spread it out, and moves with the valence-band top from r²SCAN to HSE06. It isn't known whether the defect can turn positive, since no starting structure put a second hole into the first one's distortion.", "At a charge of −1, it has 3 S at 2.36 to 2.40 Å and 1 P at 2.52 Å, where Cd had 1 P at 2.52 Å and 3 S at 2.54 Å. At a charge of 0 the defect has the localised hole. 55% of its orbital is on one P, with 19% in all on three S nearby. The P's 3 bonds to Ga, of 2.36 Å, lengthen by 0.04 Å, and its bond to Li, of 2.52 Å, lengthens by 0.49 Å. The P moves 0.35 Å relative to those neighbours.", "These energies put the crystal 39 meV per atom above its competing phases of other formulas, so it is taken as level with them, which narrows the chemical potentials' range or fixes them.", "At a charge of 0 the defect can capture an electron from the conduction-band bottom, which frees 1.74 eV. The atoms then move, by 2.8 amu^½ Å in mass-weighted distance, and give 0.60 eV to phonons, so the emission peaks at 1.15 eV. Of that relaxation, 0.10 eV is the correction for the cell's size, mostly for the ions' polarisation beyond it. The motion and its forces are only those within the cell. By the forces that set off that motion, the phonons' mean energy is 27 meV, and so the Huang–Rhys factor is 22. That makes the band 0.30 eV wide at half its height in the cold, and 0.43 eV at 300 K. The two states' parabolas cross 0.55 eV up, which is the classical barrier to capture without light. Any error in HSE06's gap passes into these energies. Stiff modes rule the phonons' mean energy, so the Huang–Rhys factor is a lower bound. In our tests in GaN, this method's emission peaks were 0.15 to 0.9 eV too low.", "With the Fermi level at the valence-band top, the formation energy is 2.29 eV at a charge of +1. By these runs that charge is never stable, and in a larger cell the defect may not keep it.", "With the Fermi level less than 0.65 eV below the conduction-band bottom its energy is below zero, so it would form until it had pushed the Fermi level back."]}, "run_times": {"this_property": ["Our DFT code, r²SCAN single point (4 atoms, 108 k-points): 5 s on 4 vCPUs (AMD EPYC).", "Our DFT code, HSE06 single point (4 atoms, 108 k-points): 11 s on 16 vCPUs (AMD EPYC).", "Our DFT code, r²SCAN single point with band energies (4 atoms, 256 k-points, bands at 4 k-points): 8 s on 4 vCPUs (AMD EPYC).", "Our DFT code, r²SCAN DFPT Γ-point phonons, permittivity and Born charges with their ground state (4 atoms, 196 k-points, 784-point k-mesh for the density and further k-points of its own for the field's response): 95 s on 4 vCPUs (AMD EPYC).", "pydefect, finite-size charge corrections, 12 runs: 2 to 3 s each on 4 vCPUs, summing to 29 s.", "Its runs, timed or not, include those on the perfect crystal, and any on an element, but not those behind its hull of competing phases."]}}